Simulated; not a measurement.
{"formula": "Ca3Fe3SbSi2O14", "space_group": "P321", "property": "magnetic ground state among collinear orders", "method": {"name": "r²SCAN+U (U = 2.5 eV on Fe)", "program": "dft", "known_error": "On oxides and halides with a U in our tests, it told rightly whether a magnet has a net moment or is an antiferromagnet in 158 of 184, missed measured ordered moments by 0.3 μB on average, and gave an order to 10 of 11 that really have none."}, "notes": ["The moments are spins alone, and a site's is that within a sphere whose radius is about 0.4 of its atom's shortest bond.", "A label such as O2 counts that element's sites, in the structure's order.", "The values with spin–orbit coupling rest on a further run, with no atom moved and the spins started along c. All the others leave it out.", "In our tests on oxides, the gap in r²SCAN with a U missed measured ones by 0.5 eV on average, and was about as often too wide as too narrow."], "caution": "Some of these results are doubtful; see the notes after them.", "structure": {"cell": {"a": 8.124, "c": 5.078}, "sites": [["Ca", "3e", 0.4268, 0, 0], ["Fe", "3f", 0.75, 0, 0.5], ["Sb", "1a", 0, 0, 0], ["Si", "2d", "1/3", "2/3", 0.4467], ["O", "2d", "1/3", "2/3", 0.762], ["O", "6g", 0.0782, 0.2226, 0.7673], ["O", "6g", 0.1546, 0.6765, 0.3099]], "relaxed_in": "r²SCAN+U (U = 2.5 eV on Fe)", "starting_structure": "a calculated one from the Materials Cloud three-dimensional crystals database, as copied in the data set Massive Atomic Diversity"}, "values": {"magnetic_order": "ferrimagnetic", "kind_of_order_is_decided_in_this_method": false, "net_moment_μB_per_formula_unit": 5.0, "magnetisation_T": 0.2, "site_moments_μB": {"Fe": [3.85, -3.84], "O2": [0.15, 0.12, -0.11], "O3": [0.11, -0.1]}, "with_spin_orbit": {"sizes_of_spin_moments_μB": {"Fe": 3.84, "O": {"from": 0.0, "to": 0.15}}, "net_spin_moment_μB_per_formula_unit": 5.0}, "without_it_on_the_same_k_points": {"sizes_of_spin_moments_μB": {"Fe": 3.84, "O": {"from": 0.0, "to": 0.15}}, "net_spin_moment_μB_per_formula_unit": 5.0}, "list_of_orders": [{"order": "the ground state's order (spins opposed in 2/3 of the Fe–Fe pairs at 3.52 Å, none at 5.08 Å and 2/3 at 5.37 Å)", "energy_meV_per_magnetic_atom": -17.5}, {"order": "spins opposed in 2/3 of the Fe–Fe pairs at 3.52 Å, all at 5.08 Å and 2/3 at 5.37 Å", "energy_meV_per_magnetic_atom": -14.8}, {"order": "spins opposed in 2/3 of the Fe–Fe pairs at 3.52 Å, none at 5.08 Å and 1/3 at 5.37 Å", "energy_meV_per_magnetic_atom": -14.6}, {"order": "spins opposed in none of the Fe–Fe pairs at 3.52 Å, all at 5.08 Å and 2/3 at 5.37 Å", "energy_meV_per_magnetic_atom": -14.3}, {"order": "parallel spins", "energy_meV_per_magnetic_atom": 0}]}, "ground_state": {"method": "r²SCAN+U", "program": "dft", "energy_above_hull_meV_per_atom": 42}, "notes_on_the_results": {"notes": ["By their coarse meshes of k-points, the list's energies can be several meV off.", "The magnetic order is undecided, since most of the net moment is that of Fe spins, alone or in chains or layers, on which the other spins' couplings largely cancel, and no order was obtained that differs only in that these alternate. The values are for the one that ends lowest. Spins are opposed in 2/3 of the Fe–Fe pairs at 3.52 Å and in none at 5.08 Å.", "This is the lowest state found from nine collinear starts. The list's distances and energies, per Fe, are from rougher runs with fewer k-points, on the structure relaxed from parallel spins. With the full k-points, and relaxed only where that promised a gain, this state lies 17.5 meV per Fe below parallel spins. The list leaves out further states, from −11.9 up.", "By our own fit to the orders' energies, the couplings compete. So a non-collinear order, which this search leaves out, is likely to be lower."]}}